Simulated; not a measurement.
{"formula": "ZnWN2", "space_group": "P6_3mc", "property": "Raman spectrum", "method": {"name": "harmonic modes at Γ, from force constants by perturbation theory in r²SCAN", "program": "The DFT code, with our own scripts for the modes and their symmetries", "known_error": "In our tests on 8 metals, half of 23 measured Raman lines were met within 2.1%, but three were 13 to 15% off."}, "notes": ["Only a few kinds of bond are examined in naming a mode's motion, so it may also stretch others.", "The lines' areas aren't calculated.", "The k-points can move a metal's low modes far: in our tests a denser mesh raised one by half in one metal, and made a large imaginary one real in another.", "The values leave out spin–orbit coupling."], "caution": "Some of these results are doubtful; see the notes after them.", "values": {"lines_allowed_by_symmetry": 10, "strongest_line_cm-1": null, "strongest_line_percent_of_area": null, "strongest_line_efficiency_1e-9_per_cm_per_sr": null, "total_efficiency_1e-9_per_cm_per_sr": null, "lines": [{"frequency_cm-1": 50, "symmetry": "E2", "kinetic_energy_and_motion": "W 59%, Zn 33%"}, {"frequency_cm-1": 77, "symmetry": "E2", "kinetic_energy_and_motion": "Zn 67%, W 31%"}, {"frequency_cm-1": 78, "symmetry": "E1", "kinetic_energy_and_motion": "Zn 76%, W 22%"}, {"frequency_cm-1": 330, "symmetry": "A1", "kinetic_energy_and_motion": "Zn 74%, W 25%"}, {"frequency_cm-1": 503, "symmetry": "E2", "kinetic_energy_and_motion": "N 100%; stretches Zn–N"}, {"frequency_cm-1": 513, "symmetry": "E1", "kinetic_energy_and_motion": "N 100%; stretches Zn–N"}, {"frequency_cm-1": 543, "symmetry": "E1", "kinetic_energy_and_motion": "N 88%"}, {"frequency_cm-1": 548, "symmetry": "E2", "kinetic_energy_and_motion": "N 89%"}, {"frequency_cm-1": 643, "symmetry": "A1", "kinetic_energy_and_motion": "N 93%; stretches Zn–N"}, {"frequency_cm-1": 860, "symmetry": "A1", "kinetic_energy_and_motion": "N 96%; stretches Zn–N"}], "optical_modes_by_where_symmetry_allows_them": {"Raman": "4E2", "Raman and infrared": "3A1 + 3E1", "neither Raman nor infrared": "4B1"}}, "structure": {"cell": {"a": 2.917, "c": 11.454}, "sites": [["Zn", "2b", "1/3", "2/3", 0], ["W", "2b", "1/3", "2/3", 0.23], ["N", "2b", "1/3", "2/3", 0.6132], ["N", "2b", "1/3", "2/3", 0.8362]], "relaxed_in": "r²SCAN", "starting_structure": "a guess, made by putting other elements into another crystal's structure, and relaxing or resizing it with learned potentials"}, "ground_state": {"method": "r²SCAN", "program": "dft", "energy_above_hull_meV_per_atom": 12, "magnetic_order": "none"}, "notes_on_the_results": {"notes": ["In r²SCAN the crystal has no gap, so any laser would be in resonance.", "A separate calculation of its harmonic spectrum, by frozen waves, found no imaginary mode at its own wavevectors.", "The remaining notes are on the crystal's structure and ground state.", "The ground state's bands, in r²SCAN, touch or overlap only slightly, and that functional can close a real gap."]}, "run_times": {"this_property": ["r²SCAN DFPT Γ-point phonons with their ground state (8 atoms, 1,445 k-points): 4.8 min on 16 vCPUs (AMD EPYC)."]}}